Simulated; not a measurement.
{"formula": "NaLi3SiO4", "space_group": "I4_1/a", "property": "point defect", "of": {"defect": "Al on Si's site"}, "method": {"name": "HSE06 supercell at one k-point, with the atoms held where r²SCAN left them after a search in PBEsol, and corrected for its size", "program": "VASP 6.6.1, with our DFT code for the band gap and the permittivities, and pydefect 0.10.1 for the correction", "known_error": "Only two deep acceptors' levels were checked, which were 0.06 and 0.13 eV deeper than measured; it binds localised holes less deeply than our study in r²SCAN, by up to 2 eV in the widest gaps."}, "notes": ["Charges from +1 to −1 were calculated, in a supercell of 72 atoms whose images lie 9.9 Å apart. There, at one mean-value k-point, away from Γ, VASP relaxed eleven defect structures with PBEsol, and then, with r²SCAN, the best at each charge that the defect held. A relaxation stops, often at its first step in the second functional, once it is predicted to gain under 4 meV more in the first or 8 meV in the second, and that gain is counted. One that runs out of steps may have up to 50 meV left. The size correction (after Kumagai and Oba) uses a static permittivity of 7.4 to 8.1 by axis.", "Only the nearest neighbours are listed, so longer bonds may be left out.", "The remaining notes are on the crystal's structure and ground state.", "The gap in r²SCAN is typically 20 to 30% too narrow, by our tests."], "caution": "Some of these results are doubtful; see the notes after them.", "values": {"host_band_gap_eV": 6.47, "stable_charges": [0, -1], "further_charges_may_be_stable": true, "transition_levels": [{"charges": "0/-1", "above_valence_band_eV": 1.35, "below_conduction_band_eV": 5.12}]}, "structure": {"origin_choice": 2, "cell": {"a": 10.731, "c": 12.571}, "sites": [["Na", "16f", 0.2214, 0.0136, 0.4046], ["Li", "16f", 0.0003, 0.385, 0.3212], ["Li", "16f", 0.0201, 0.092, 0.056], ["Li", "16f", 0.03, 0.0895, 0.5632], ["Si", "16f", 0.0383, 0.0691, 0.8054], ["O", "16f", 0.0397, 0.3982, 0.9138], ["O", "16f", 0.0519, 0.4234, 0.7009], ["O", "16f", 0.0829, 0.4235, 0.1834], ["O", "16f", 0.0951, 0.4138, 0.453]], "relaxed_in": "r²SCAN", "starting_structure": "a measured one from the Crystallography Open Database"}, "ground_state": {"method": "r²SCAN", "program": "our DFT code", "energy_above_hull_meV_per_atom": 0, "magnetic_order": "none"}, "notes_on_the_results": {"notes": ["VASP then ran HSE06 on two of the defect's structures and on the perfect cell, with the atoms held. Those are the states that were stable in r²SCAN or might become so, and the hybrid hasn't tested any other charge. The valence-band top is the perfect cell's highest level, moved by r²SCAN's step from its k-point to the true top, and the gap of 6.5 eV is HSE06's by our DFT code.", "As the Fermi level rises through the gap, the defect's charge goes from 0 to −1. (0/−1) lies 1.35 eV above the valence-band top and 5.12 eV below the conduction-band bottom. No positive state was found to be stable in the gap (but no starting structure put a second hole into the first one's distortion).", "Counting from the valence-band top, the study from r²SCAN's energies, in the same gap, has (0/−1) at 2.35 eV. That study's energy at a charge of 0 isn't plain r²SCAN's, whose self-interaction tends to spread a carrier. The trapped hole's energy is taken from its orbital, as calculated in the same structure without that carrier.", "At a charge of −1, it has 4 O at 1.75 Å, where Si had 4 O at 1.64 Å. At a charge of 0, with one unpaired electron and 90% of the atoms' spin on two O, it has 4 O at 1.72 to 1.79 Å, where Si had 4 O at 1.64 Å.", "With self-interaction taken out, the study in r²SCAN traps a hole 2.35 eV from the valence-band top, at a charge of 0. Methods can differ by half an eV or more on such a carrier, even on one structure.", "HSE06 often makes so wide a gap too narrow, by a few tenths of an eV or, in the widest, by over 2 eV, so levels may lie further from one edge or both than is given, and one just inside the true gap may be missed."]}, "run_times": {"this_property": ["Our DFT code, r²SCAN single point (72 atoms, 16 k-points): 7 s on 16 vCPUs (AMD EPYC).", "Our DFT code, HSE06 single point with band energies (72 atoms, 2×2×2 k-mesh, bands at 2 k-points): 4.9 min on 16 vCPUs (AMD EPYC).", "Our DFT code, r²SCAN single point with band energies (72 atoms, 3×3×3 k-mesh, bands at 4 k-points): 11 s on 16 vCPUs (AMD EPYC).", "Our DFT code, r²SCAN DFPT Γ-point phonons, permittivity and Born charges with their ground state (72 atoms, 16 k-points, further k-points of its own for the field's response): 4.5 min on 16 vCPUs (AMD EPYC).", "pydefect, finite-size charge corrections, 19 runs: 2 to 3 s each on 4 vCPUs, summing to 50 s.", "Its runs, timed or not, include those on the perfect crystal, and the semilocal search for the defect's structures."]}}